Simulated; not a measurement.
{"formula": "Mg2Ir", "space_group": "I4/mmm", "property": "electric field gradients and quadrupole couplings", "method": {"name": "r²SCAN", "program": "dft", "known_error": "These runs use's own PAW data, which differ from the ground state's."}, "notes": ["The gradients are for atoms at rest. Vzz is the tensor's principal value of largest size. A coupling is the size of eQVzz/h, for the isotope's tabulated quadrupole moment Q (Stone, IAEA, INDC(NDS)-0833, 2021).", "Spin–orbit coupling is left out, which can move the gradients at and beside Ir. In our tests it moved some heavy elements' by next to nothing, and Bi's in Bi₂Se₃ by over half."], "caution": "Some of these results are doubtful; see the notes after them.", "values": {"sites": {"Mg": {"Vzz_1e21_V_per_m2": 0.82, "asymmetry": 0.0, "isotope": "25Mg", "quadrupole_coupling_size_MHz": 3.95, "highest_NQR_line_MHz": 1.19}, "Ir": {"Vzz_1e21_V_per_m2": 8.3, "asymmetry": 0.0, "Vzz_axis": "along c", "isotope": "191Ir", "quadrupole_coupling_size_MHz": 164, "highest_NQR_line_MHz": 81.9}}}, "structure": {"cell": {"a": 3.216, "c": 9.579}, "sites": [["Mg", "4e", 0, 0, 0.3529], ["Ir", "2a", 0, 0, 0]], "relaxed_in": "r²SCAN", "starting_structure": "a calculated one, made by putting other elements into a structure from the Materials Project or the Crystallography Open Database and relaxing it with the learned potential PET-OMat"}, "ground_state": {"method": "r²SCAN", "program": "dft", "energy_above_hull_meV_per_atom": 16, "magnetic_order": "none"}, "notes_on_the_results": {"notes": ["By Löwdin's projections in the DFT code, Ir's d orbitals hold 8.70 electrons, and dxy + dx²−y² − (dxz + dyz)/2 − dz² is −0.14, with z along the axis of Vzz. These counts move charge from anions to cations, so they compare only between sites with like neighbours, and to about 0.03 electron. A positive imbalance makes Vzz more positive, but uneven p orbitals, which aren't counted, often outweigh it.", "The gradient at Ir is less sure than the known error says.", "At Mg, a coarser mesh of k-points may change the gradient by up to a quarter, or by 0.04 × 10²¹ V/m² where it is small."]}, "run_times": {"this_property": ["r²SCAN single point with electric field gradients (3 atoms, 21,600 k-points): 74 s on 4 vCPUs (Intel Xeon).", "r²SCAN single point with electric field gradients on a coarser k-mesh as a check (3 atoms, 7,776 k-points): 15 s on 4 vCPUs (Intel Xeon).", "r²SCAN single point (3 atoms, 4,608 k-points): 11 s on 4 vCPUs (AMD EPYC).", "Together these used 6.7 vCPU-minutes."]}}